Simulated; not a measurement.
{"formula": "Na6MgS4", "space_group": "P6_3mc", "property": "point defect", "of": {"defect": "Mg vacancy"}, "method": {"name": "HSE06 supercell at one k-point, with the atoms held where r²SCAN left them after a search in PBEsol, and corrected for its size", "program": "VASP 6.6.1, with our DFT code for the band gap and the permittivities, and pydefect 0.10.1 for the correction"}, "notes": ["Only the nearest neighbours are listed, so longer bonds may be left out.", "The remaining notes are on the crystal's structure and ground state.", "The gap in r²SCAN is typically 20 to 30% too narrow, by our tests."], "caution": "Some of these results are doubtful; see the notes after them.", "structure": {"cell": {"a": 9.001, "c": 6.933}, "sites": [["Na", "6c", 0.146, 0.854, 0], ["Na", "6c", 0.467, 0.533, 0.3301], ["Mg", "2b", "1/3", "2/3", 0.713], ["S", "2b", "1/3", "2/3", 0.0632], ["S", "6c", 0.1856, 0.8144, 0.6041]], "relaxed_in": "r²SCAN", "starting_structure": "a guess, made by putting other elements into another crystal's structure, and relaxing or resizing it with learned potentials"}, "values": {"host_band_gap_eV": 3.56, "stable_charges": null, "transition_levels": [{"charges": "+4/+2", "above_valence_band_eV": 0.0, "below_conduction_band_eV": 3.56}, {"charges": "+2/0", "above_valence_band_eV": 1.02, "below_conduction_band_eV": 2.54}, {"charges": "0/-2", "above_valence_band_eV": null, "below_conduction_band_eV": null}]}, "ground_state": {"method": "r²SCAN", "program": "our DFT code", "energy_above_hull_meV_per_atom": 0, "magnetic_order": "none"}, "notes_on_the_results": {"notes": ["Charges from +4 to −2 were calculated, in a supercell of 66 atoms whose images lie 11.4 Å apart. There, at one mean-value k-point, away from Γ, VASP relaxed 45 defect structures with PBEsol, and then, with r²SCAN, the best at each charge that the defect held. A relaxation stops, often at its first step in the second functional, once it is predicted to gain under 4 meV more in the first or 8 meV in the second, and that gain is counted. One that runs out of steps may have up to 50 meV left. The size correction (after Kumagai and Oba) uses a static permittivity of 7.9.", "VASP then ran HSE06 on seven of the defect's structures and on the perfect cell, with the atoms held. Those are the states that were stable in r²SCAN or might become so, and the hybrid hasn't tested any other charge. The valence-band top is the perfect cell's highest level, moved by r²SCAN's step from its k-point to the true top, and the gap of 3.6 eV is HSE06's by our DFT code.", "A hybrid can put a charge's structures and spins in another order than r²SCAN does, and tends to favour bonds between anions. So any other one that r²SCAN had relaxed was to be repeated too, if by r²SCAN's differences of energy it would come within 0.2 eV of being stable in HSE06, or within 0.8 eV where it has more such bonds than r²SCAN's choice. That added one run, at a charge of +2, but that changes none of the stable states.", "The level (+4/+2) lies 0.00 eV above the valence-band top and 3.56 eV below the conduction-band bottom. It takes more than one electron at once (negative U), and there the charge +3 lies 0.19 eV higher. (+2/0) lies 1.02 eV above the valence-band top and 2.54 eV below the conduction-band bottom. It takes more than one electron at once (negative U), and there the charge +1 lies 0.24 eV higher.", "At a charge of −2, its 4 nearest S (at first 2.42 Å away) move by up to 0.2 Å outwards. At a charge of 0, one S atom nearby moves 1.1 Å, and then has 1 S at 2.16 Å, while one other S atom moves 0.7 Å. At a charge of +2, one S atom nearby moves 2.0 Å, into the empty site, and then has 2 S at 2.08 Å. At a charge of +4, one S atom nearby moves 2.1 Å, into the empty site, and then has 2 S at 2.06 Å, while one other S atom moves 2.0 Å, and 4 atoms have between them formed 3 S–S bonds of 2.06 Å.", "At a charge of 0 or above, the vacancy's holes can bond the anions around it in many ways. So further starting structures brought those anions together, or moved one towards the empty site. The most promising new structures, if any, were also relaxed in r²SCAN, and count where it finds them clearly lower. A still lower one isn't ruled out. That near the valence-band top, and at so high a charge, (+4/+2) may not lie in the gap at all, given the error of the correction for the cell's size.", "The study in r²SCAN has these doubts, which the hybrid hasn't tested. With the Fermi level at the conduction-band bottom, Na on Mg's site and a distant vacancy of Na together cost 0.6 eV less, so there this vacancy may turn into such a pair.", "In the study in r²SCAN, the last hole at a charge of +4 is bound hardly more deeply, if at all, than one that traps itself in the perfect crystal, which gains 0.40 eV with its self-interaction avoided. So it may belong or pass to the host, and that charge may not be stable. HSE06 often makes so wide a gap too narrow, by a few tenths of an eV or, in the widest, by over 2 eV, so levels may lie further from one edge or both than is given, and one just inside the true gap may be missed.", "Separate calculations, on this crystal or similar ones, suggest that, at a charge of −1, the vacancy may have a lower structure than this search found, in which an atom of another element has left its own site for the empty one. So the values that this is estimated to change most aren't given, and others may be off by some tenths of an eV. The other values and notes are for the structures that were found, which may persist behind a barrier that wasn't calculated."], "on_the_method": {"known_error": "This sort of defect wasn't checked systematically, but donors' levels deeper than 0.1 eV were 0.3 eV from measured ones on average, and anion vacancies' 0.5 eV."}}, "run_times": {"this_property": ["Our DFT code, r²SCAN single point (22 atoms, 36 k-points): 21 s on 4 vCPUs (Intel Xeon).", "Our DFT code, HSE06 single point (22 atoms, 12 k-points): 41 s on 16 vCPUs (Intel Xeon).", "Our DFT code, r²SCAN single point with band energies (22 atoms, 80 k-points, bands at 4 k-points): 26 s on 4 vCPUs (Intel Xeon).", "Our DFT code, r²SCAN DFPT Γ-point phonons, permittivity and Born charges with their ground state (22 atoms, 36 k-points, further k-points of its own for the field's response): 86 s on 16 vCPUs (Intel Xeon).", "pydefect, finite-size charge corrections, 49 runs: 1 to 3 s each on 4 vCPUs, summing to 2.0 min.", "Its runs, timed or not, include those on the perfect crystal, and the semilocal search for the defect's structures."]}}